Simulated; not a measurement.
{"formula": "Ta2O5", "space_group": "C2/c", "property": "point defect", "of": {"defect": "interstitial Zn"}, "method": {"name": "DD-RSH-CAM supercell at one k-point, with the atoms relaxed from where r²SCAN left them after a search in PBEsol, and corrected for its size, with r²SCAN's changes of energy in a larger supercell of 168 atoms", "program": "VASP 6.6.1, with our DFT code for the band gap and the permittivities, and pydefect 0.10.1 for the correction", "known_error": "This sort of defect wasn't checked systematically, but donors' levels deeper than 0.1 eV were 0.4 eV from measured ones on average, and anion vacancies' 0.2 eV; those tests had no larger supercell and no relaxation in the hybrid. This method failed a later check on impurities of many sorts, though it would have passed without the cases in Ge. It missed 6 of 24 measured levels, and we allowed at most a fifth. With each missed one put at a band edge, it was off by 19% of the gap on average, and a guess of mid-gap by 28%. That leaves out 82 more, which it hadn't settled or hadn't been run for. Of the 17 in hosts other than Ge it missed 3, and was off by 14%, against that guess's 25%."}, "notes": ["Charges from +2 to 0 were calculated, in a supercell of 70 atoms whose images lie 9.7 Å apart. There, at one mean-value k-point, away from Γ, VASP relaxed 18 defect structures with PBEsol, and then, with r²SCAN, the best at each charge that the defect held. A relaxation stops, often at its first step in the second functional, once it is predicted to gain under 4 meV more in the first or 8 meV in the second, and that gain is counted. One that runs out of steps may have up to 50 meV left. The size correction (after Kumagai and Oba) uses a static permittivity of 20 to 47 by axis.", "Each charge's spin was chosen at a k-point that splits degenerate levels, and in PBEsol unless another came close there, so a higher one may be the true one. Only its likeliest places were calculated, so a lower one may have been missed. Only the nearest neighbours are listed, so longer bonds may be left out.", "The remaining notes are on the crystal's structure and ground state.", "In a wide-gap oxide of Ti, V, Nb, Ta, Mo or W, the gap in r²SCAN is typically 0 to 15% below the measured edge of absorption, by our tests."], "caution": "Some of these results are doubtful; see the notes after them.", "values": {"host_band_gap_eV": 5.71, "stable_charges": [2, 1, 0], "further_charges_may_be_stable": true, "transition_levels": [{"charges": "+2/+1", "above_valence_band_eV": 4.95, "below_conduction_band_eV": 0.76}, {"charges": "+1/0", "above_valence_band_eV": null, "below_conduction_band_eV": null}], "capture_of_a_carrier": {"charge_before": 1, "captures": "hole", "zero_phonon_line_eV": 4.95, "relaxation_energy_eV": 0.68, "mean_phonon_energy_meV": 91, "huang_rhys_factor": 7.5, "classical_barrier_to_nonradiative_capture_eV": 6.67, "emission_peak_if_radiative_eV": 4.26, "emission_width_at_300_K_eV": 0.6}}, "structure": {"cell": {"a": 12.82, "b": 4.867, "c": 5.534, "beta": 103.83}, "sites": [["Ta", "8f", 0.1403, 0.2463, 0.2653], ["O", "4e", 0, 0.1032, 0.25], ["O", "8f", 0.1103, 0.4452, 0.975], ["O", "8f", 0.2049, 0.0707, 0.6276]], "relaxed_in": "r²SCAN", "starting_structure": "a calculated one from the Open Quantum Materials Database"}, "ground_state": {"method": "r²SCAN", "program": "our DFT code", "energy_above_hull_meV_per_atom": 0, "magnetic_order": "none"}, "notes_on_the_results": {"notes": ["VASP then relaxed the perfect cell and two of the defect's structures in DD-RSH-CAM, on the same lattice. The perfect cell's atoms moved by up to 0.07 Å, which gained 0.40 eV, and the defect's structures were given the same moves beforehand. The valence-band top is the perfect cell's highest level, moved by r²SCAN's step from its k-point to the true top. The gap of 5.71 eV is DD-RSH-CAM's by our DFT code on r²SCAN's structure, plus the 0.03 eV by which relaxing widened it at the cell's k-point. These values leave out spin–orbit coupling, which narrows the ground state's gap by 0.04 eV. DD-RSH-CAM's share of exact exchange falls from 100% at short range to 20% at long range, which is the inverse of the crystal's electronic permittivity, and is half way between at 0.3 Å. Where a band edge is made of d levels whose shell isn't full, DD-RSH-CAM's gap can be far too wide: by 1 to 3 eV in the monoxides from MnO to NiO (Liu et al., 2020, J. Phys.: Condens. Matter 32, 015502). In our tests it is 0.7 eV too wide in TiO₂, whose shell is empty, and in LiCoO₂, whose cobalt has no moment, it is 6.5 eV where HSE06 gives 4.2.", "With r²SCAN, VASP also relaxed the states that are stable or nearly so in a larger supercell, of 168 atoms whose images lie 12.8 Å apart, and corrected them likewise. That changed their energies by +0.01 eV at +2 and −0.10 eV at +1. DD-RSH-CAM wasn't run in that cell, and its energies at those charges are given the same changes. A still larger cell might move a level by up to as much again, either way.", "As the Fermi level rises through the gap, the defect's charge goes from +2 to +1, then 0. (+2/+1) lies 4.95 eV above the valence-band top and 0.76 eV below the conduction-band bottom. (+1/0) isn't settled: at a charge of 0, a further electron may well be held like the one before it, but this method can't show by how much. It isn't known whether the defect can turn negative.", "Counting from the valence-band top, the study from r²SCAN's energies, in HSE06's gap of 4.7 eV, has (+2/+1) at 4.21 eV; (+1/0) not settled. That puts (+2/+1) 0.48 eV below HSE06's conduction-band bottom. That study's energy at a charge of +1 isn't plain r²SCAN's, whose self-interaction tends to spread a carrier. The trapped electron's energy is taken from its orbital, as calculated in the same structure without that carrier. Not all of that study's levels are settled.", "At a charge of +2, it has 5 O at 1.94 to 2.34 Å. At a charge of +1, with one unpaired electron and 57% of the atoms' spin on one Ta, it has 5 O at 1.93 to 2.31 Å.", "The defect's own relaxation in DD-RSH-CAM gained 0.04 eV at +2 and 0.08 eV at +1. With self-interaction taken out, the study in r²SCAN traps an electron 0.48 eV from the conduction-band bottom, at a charge of +1. Methods can differ by half an eV or more on such a carrier, even on one structure.", "At a charge of +1 the defect can capture a hole from the valence-band top, which frees 4.95 eV. The atoms then move, by 1.5 amu^½ Å in mass-weighted distance, and give 0.68 eV to phonons, so the emission peaks at 4.26 eV. Of that relaxation, 0.28 eV is the correction for the cell's size, mostly for the ions' polarisation beyond it. The motion and its forces are only those within the cell. By the forces that set off that motion, the phonons' mean energy is 91 meV, and so the Huang–Rhys factor is 7.5. That makes the band 0.59 eV wide at half its height in the cold, and 0.60 eV at 300 K. The two states' parabolas cross 6.7 eV up, which is the classical barrier to capture without light. Any error in DD-RSH-CAM's gap passes into these energies. Stiff modes rule the phonons' mean energy, so the Huang–Rhys factor is a lower bound. This hybrid's light wasn't checked against measurement.", "The functionals r²SCAN, HSE06 and DD-RSH-CAM agree that this defect can turn positive (a donor level), but not on its charges: in r²SCAN it is stable at a charge of +2 and +1; in HSE06 and DD-RSH-CAM at +2, +1 and 0. A level counts here however deep it is, and needn't dope the crystal. In r²SCAN a state at a disputed charge isn't counted, so that difference may not be real. Further charges may be stable in each. No level has a value in two of them. These results aren't independent: each hybrid starts from r²SCAN's structures and spins and tries no other charge, and r²SCAN takes HSE06's band edges.", "Across a series of dopants between the atoms in this crystal, r²SCAN, HSE06 and DD-RSH-CAM mostly agree on the trend of the levels that all three give as values. Among 7 dopants, 13 pairs of those levels have the same charges and lie at least 5% of the gap apart in some functional, and all three put 11 of these pairs in the same order. That leaves out any level that one of them doesn't settle, on which they may agree less. On whether a dopant can turn positive, negative, both or neither anywhere in the gap, they agree for 6 of the 6 whose stable charges all three give."]}, "run_times": {"this_property": ["Our DFT code, r²SCAN DFPT permittivity and Born charges with their ground state (14 atoms, 60 k-points, further k-points of its own for the field's response): 9 s on 16 vCPUs (Intel Xeon).", "Our DFT code, RPA@r²SCAN dielectric matrix at one q-point with its ground state (14 atoms, 6 k-points, 699 empty bands, 150 eV screening cutoff): 12 s on 16 vCPUs (AMD EPYC).", "Our DFT code, DD-RSH-CAM single point (14 atoms, 36 k-points): 28 s on 16 vCPUs (AMD EPYC).", "Our DFT code, DD-RSH-CAM's screened stand-in single point with band energies (14 atoms, 36 k-points, bands at 7 k-points): 66 s on 16 vCPUs (AMD EPYC).", "Our DFT code, r²SCAN single point (14 atoms, 60 k-points): 4 s on 4 vCPUs (AMD EPYC).", "Our DFT code, HSE06 single point with band energies (14 atoms, 36 k-points, bands at 7 k-points): 61 s on 16 vCPUs (AMD EPYC).", "Our DFT code, r²SCAN single point with band energies (14 atoms, 120 k-points, bands at 4 k-points): 8 s on 4 vCPUs (AMD EPYC).", "Our DFT code, r²SCAN DFPT Γ-point phonons, permittivity and Born charges with their ground state (14 atoms, 60 k-points, further k-points of its own for the field's response): 23 s on 16 vCPUs (AMD EPYC).", "pydefect, finite-size charge corrections, 24 runs: 2 to 6 s each on 4 vCPUs (AMD EPYC), summing to 69 s.", "Its runs, timed or not, include those on the perfect crystal, and the semilocal search for the defect's structures."]}}